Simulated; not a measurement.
{"fragment": "cyclo[C(CH2O)CHCHCHCH]", "formula": "C6H6O", "face": "Pt(111)", "about": "Part of a network of reactions for the thermal atomic layer deposition of Pt on itself. The slab was cut from the crystal at rev-vdW-DF2's lattice (a = 3.954 Å), and is 6.8 Å thick, with its lowest 50% of atoms held. In rev-vdW-DF2's tests of this slab with Cl, CO and an adatom, a finer k-mesh than the energies' moved an energy of adsorption by up to 0.02 eV (1.5%), a wider cell (where the site was the same) by 0.03 eV (1.7%), and more held layers by 0.04 eV (2.7%), where the percentages are of those energies' mean size.", "method": "Plane-wave PAW DFT. rev-vdW-DF2 made the structures and vibrations, from starts that learned potentials proposed, and r²SCAN+rVV10, optB88-vdW and RPBE are single points on those structures. optB88-vdW is close kin to rev-vdW-DF2, so their agreement shows little, and RPBE has no dispersion, so it binds large fragments too weakly. A star marks what is adsorbed. Each fragment is alone in its cell on a clean face, where a film that grows is crowded and rough. Energies are electronic, with no zero-point energy unless they say so. The slab is Pt76, with its lowest 38 atoms held, in a cell of 1.29 nm² by 25 Å, with a dipole correction. Its k-mesh is 2×2 shifted for structures and 3×3 shifted for energies, which are extrapolated from a Gaussian smearing of 0.2 eV. Each energy had a search for lower electronic states. rev-vdW-DF2's also tested for a magnet, and the other methods have spin only where it found one. Free molecules and solids were relaxed in rev-vdW-DF2 too, in cells and meshes of their own, and each method has one cutoff for them and the slab. Atoms count as bonded within 1.22 times the sum of their covalent radii plus 0.1 Å, and hollows of different stacking aren't told apart. Wavenumbers are with the slab held still, so by the reduced mass the stretch of a bond to one of its atoms is too low, by up to about half where that atom is much the lighter.", "search": "The learned potential PET-MAD relaxed 112 starts, which were made by docking it at random sites. It then tried 96 changes to the lowest. Another learned potential relaxed 144 more starts. DFT relaxed 5 of the proposed structures.", "known_errors": ["Against 9 binding energies of H, O and small molecules on Ru, Rh and Ir, derived from measurements, the mean absolute error was 0.33 eV (29% of the mean size) in rev-vdW-DF2, 0.49 (43%) in r²SCAN+rVV10, 0.33 (29%) in optB88-vdW and 0.29 (25%) in RPBE. In rev-vdW-DF2, all of them were too strong. RPBE's error is mostly that of NH₃ and two alkanes, which it binds too weakly or not at all. In rev-vdW-DF2, 7 differences between them of over 0.2 eV (0.61 on average) were 25% off, and 100% had the right sign. So rev-vdW-DF2 missed our pass mark (0.2 eV and 25%, with differences under 50% off and 85% right in sign). Trends between faces are barely tested. No measured case had a halogen, a precursor or a large ligand, or was on Mo or a compound.", "A random 75 early fragments were searched again, about three times as hard and from another seed. In rev-vdW-DF2 that found a state over 0.1 eV lower (3% of a mean formation energy) in 6 of them, by at most 0.8 eV. The larger ones among them had had about 50 to 65 starts on PET-MAD, where later ones have 112."], "first_starts_that_became_something_else_on_PET-MAD": {"cyclo[C(CHO)CHCHCHCH]* + H*": 16, "cyclo[C(CH2O)CCHCHCH]* + H*": 7, "cyclo[C(CH2O)CHCCHCH]* + H*": 4, "[CH]1[CH][CH][C]2([CH]1)[CH2][O]2*": 3, "others": 4}, "formation_energy_eV": {"reaction": "H2O(g) + 6 CH4(g) → cyclo[C(CH2O)CHCHCHCH]* + 10 H2(g)", "rev-vdW-DF2": 6.0, "r²SCAN+rVV10": 6.44, "optB88-vdW": 6.08, "RPBE": 8.72, "range": "2.72 eV, 40% of their mean size (0.44 eV without RPBE)", "signs": "agree"}, "in_rev-vdW-DF2": {"bonded": "O to 1 Pt; C to 1 Pt (×5)", "bonds_to_the_slab_Å": {"O1–Pt(s)": [2.01], "C5–Pt(s)": [2.21], "C6–Pt(s)": [2.1], "C8–Pt(s)": [2.2], "C10–Pt(s)": [2.19], "C12–Pt(s)": [2.2]}, "own_bonds_Å": {"O1–C2": 1.4, "C2–C5": 1.51, "C5–C6": 1.5, "C6–C8": 1.49, "C8–C10": 1.44, "C5–C12": 1.44, "C10–C12": 1.48}, "bader_charge_e": -0.21, "bader_charges_e": {"O1": -0.89, "C2": 0.56, "C5": -0.05, "C6": -0.04, "C8": -0.05, "C10": -0.05, "C12": -0.06}, "work_function_eV": {"clean": 5.95, "with_it": 4.96}, "d_band_centre_of_the_bonded_atoms_when_clean_eV": -2.18, "largest_move_of_a_slab_atom_Å": 0.18, "wavenumbers_cm-1": "117 145 148 204 307 327 364 385 433 459 568 623 694 761 810 828 845 882 917 938 954 959 1019 1035 1110 1155 1202 1247 1283 1306 1334 1383 1397 2803 2862 3018 3087 3094 3105", "poses_and_their_eV_above_it_on_the_structures_mesh": [["O to 1 Pt; C to 1 Pt (×5)", 0.0], ["O to 1 Pt; C to 1 Pt (×5)", 0.17], ["O to 2 Pt; C to 1 Pt (×5)", 0.22], ["O to 1 Pt; C to 1 Pt (×5)", 0.24]], "structure_Å": "O1 0.00 0.00 2.08; C2 -0.11 -1.25 2.70; H3 0.10 -1.09 3.78; H4 -1.14 -1.68 2.61; C5 0.89 -2.24 2.16; C6 2.34 -1.88 2.06; H7 2.69 -1.04 2.67; C8 3.07 -3.18 2.15; H9 4.09 -3.24 2.52; C10 2.13 -4.26 2.19; H11 2.33 -5.25 2.60; C12 0.76 -3.67 2.19; H13 -0.10 -4.21 2.59; Pt(s) 0.00 -0.08 0.07; Pt(s) 0.31 -2.98 0.15; Pt(s) 2.61 -1.26 0.07; Pt(s) 2.94 -4.11 0.16"}, "run_times": ["a search for a fragment's poses with the learned potential PET-MAD (89 atoms): 813 s on 16 vCPUs (Intel Xeon).", "relaxations with a learned potential, and not DFT (89 atoms): 20 s on one shared H100.", "rev-vdW-DF2 relaxation of a slab, 6 runs (76 to 89 atoms): 85 to 313 s each on 16 vCPUs (AMD EPYC, Intel Xeon).", "rev-vdW-DF2 single point on a slab, with a search for lower electronic states, 3 runs (76 to 89 atoms): 26 to 1,997 s each on 16 vCPUs (AMD EPYC, Intel Xeon).", "r²SCAN+rVV10 single point on a slab, with a search for lower electronic states, 2 runs (76 to 89 atoms): 201 to 499 s each on 16 vCPUs (AMD EPYC, Intel Xeon).", "optB88-vdW single point on a slab, with a search for lower electronic states, 2 runs (76 to 89 atoms): 106 to 138 s each on 16 vCPUs (AMD EPYC, Intel Xeon).", "RPBE single point on a slab, with a search for lower electronic states, 2 runs (76 to 89 atoms): 70 to 88 s each on 16 vCPUs (AMD EPYC, Intel Xeon).", "rev-vdW-DF2 force constants of an adsorbate by finite differences in the DFT code, 3 runs (89 atoms): 528 to 1,307 s each on 16 vCPUs (AMD EPYC, Intel Xeon)."]}